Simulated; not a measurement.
{"reaction": "PtF → Pt + F", "what": "Loss of F from platinum monofluoride as a radical, in the gas", "about": "Each species is calculated as one uncharged molecule in vacuum, in its lowest form found, whatever its form in a real solid, liquid or vapour. Molecules are chosen to fill series, and some have never been made.", "series": ["Loss of F from MF as a radical, in the gas", "Loss of X from PtX as a radical, in the gas", "Loss of F from PtFₙ as a radical, in the gas"], "method": {"program": "The DFT code, in Gaussian basis sets, with all electrons and scalar relativity (X2C).", "structures": "Shapes, conformers and spins were searched with the learned potential OrbMol-v2. The lowest few of each spin were then relaxed in PBE0-D3(BJ), which also gave the harmonic vibrations. That used x2c-TZVPPall on C and H, and the energies' basis on other atoms.", "energies": "Single points on those structures, each with a search for lower electronic states, in x2c-TZVPPall (quadruple zeta from K on) with added diffuse functions, and with no counterpoise correction. Open shells are unrestricted, and so is a singlet where that lowers it. Each species has the spin that is lowest in ωB97M-V, which is the main method. ωB97M(2) is a double hybrid. Its second-order term can fail badly for a partly filled d shell, above all in the first row.", "CCSD(T)": "On restricted Hartree–Fock orbitals, in x2c-TZVPPall, plus MP2's change on going to x2c-QZVPPall with added diffuse functions. Hf to Hg instead have cc-pwCVTZ-PP and cc-pwCVQZ-PP, with core potentials. The valence is correlated, with any shells just under it, and the rest is frozen. It isn't extrapolated to a complete basis.", "thermal_terms": "An ideal gas at 1 bar, of rigid rotors with PBE0-D3(BJ)'s unscaled harmonic vibrations. The entropy of modes under about 100 cm⁻¹ is damped by Grimme's formula. Only one conformer counts, so entropies and free energies of floppy molecules are rough. All the methods share these terms, and the spin–orbit shift.", "charges_and_bond_orders": "Intrinsic charges and spin populations come from the DFT code's own form of intrinsic atomic orbitals, and bond orders are Wiberg–Mayer indices in similar orbitals.", "spin_orbit_coupling": "Only degenerate radicals' first-order lowering is counted, from their PBE0 orbitals, or for a free atom from the DFT code's built-in PBE atom."}, "check_against_measurements": "This reaction counts as unchecked, as the check had too few cases like it. On 30 measured transition metals' bond enthalpies (nearly all to F, Cl or methyl, and none of them to Zr or Hf), ωB97M-V is off by a mean of 18 kJ/mol (4.8%), and passes the marks that were set beforehand.", "check_of_the_search": "Of 139 random reactions that were searched again, with 2.5 times the effort and other random starts, 0 of 263 species and 2 of 32 saddles came out over 4 kJ/mol lower. The largest fall in a barrier was 41 kJ/mol (13%). The reaction enthalpies moved by a mean of 0.1 kJ/mol (0.04%). That leaves out 1 whose repeat hadn't ended.", "doubts": ["Pt has a degenerate ground state, whose spin–orbit lowering (about 50 kJ/mol to first order) is treated only roughly, and may be missed in part or wholly. Every method shares that error.", "Some of these results are doubtful; see the notes after them."], "products_less_reactants": {"enthalpy_at_298_K_kJ_per_mol": {"ωB97M-V": 307.4, "PBE0-D3(BJ)": 289.3, "r²SCAN-D4": 308.9, "ωB97M(2)": 302.2, "CCSD(T)": 290.0}, "agreement": "The 5 values agree on its sign. They span 20 kJ/mol, or 6% of ωB97M-V's.", "its_parts_kJ_per_mol": {"ωB97M-V electronic energy": 358.8, "spin–orbit shift": -51.3, "PBE0-D3(BJ) zero-point energy": -3.7, "heating to 298 K": 3.6}, "PBE0-D3(BJ)_entropy_at_298_K_J_per_mol_K": 103, "ωB97M-V_Gibbs_energy_at_1_bar_kJ_per_mol": {"298 K": 277, "500 K": 256, "700 K": 234}, "D3(BJ)_dispersion's_part_of_PBE0's_value_kJ_per_mol": 1.2}, "the_broken_bond_in_PBE0-D3(BJ)": {"ligand": "F", "distances_Å": {"Pt–F": 1.88}, "bond_order": 0.74, "relaxed_force_constant_N_per_m": 385, "ligand's_intrinsic_charge_e": -0.55, "ligand's_Bader_charge_e": -0.57, "electronic_energy_to_part_the_unrelaxed_fragments_kJ_per_mol": 340, "their_relaxation_afterwards_kJ_per_mol": {"the rest": 0, "the ligand": 0}}, "ceilings_on_the_rate": {"method": "A rough ceiling, as no path was searched: the equilibrium constant, times the rate at which the two products would rejoin if every collision of hard spheres 5 Å across did so, and at most kT/h. A barrier to rejoining, a change of spin or the need to line up makes the real rate lower, perhaps by powers of ten. It's the forward rate alone, in the high-pressure limit, so a small molecule at a reactor's pressure can be far slower, and a surface far faster. The rates aren't checked against measurements, and an error of 10 kJ/mol changes one 8-fold at 300 °C. The methods share their entropies, whose error can be tenfold too, and isn't in the spread.", "200 °C": {"log10_of_the_rate_per_s": {"ωB97M-V": -18.6, "PBE0-D3(BJ)": -16.6, "r²SCAN-D4": -18.7, "ωB97M(2)": -18.0, "CCSD(T)": -16.6}, "spread_across_methods_in_powers_of_ten": 2.2, "in_ωB97M-V": {"set_by": "the products' parting", "ΔH_kJ_per_mol": 309, "log10_of_the_prefactor_of_exp(−ΔH/RT)_per_s": 15.5}}, "300 °C": {"log10_of_the_rate_per_s": {"ωB97M-V": -12.6, "PBE0-D3(BJ)": -11.0, "r²SCAN-D4": -12.8, "ωB97M(2)": -12.2, "CCSD(T)": -11.1}, "spread_across_methods_in_powers_of_ten": 1.8, "in_ωB97M-V": {"set_by": "the products' parting", "ΔH_kJ_per_mol": 310, "log10_of_the_prefactor_of_exp(−ΔH/RT)_per_s": 15.6}}, "400 °C": {"log10_of_the_rate_per_s": {"ωB97M-V": -8.5, "PBE0-D3(BJ)": -7.1, "r²SCAN-D4": -8.6, "ωB97M(2)": -8.1, "CCSD(T)": -7.1}, "spread_across_methods_in_powers_of_ten": 1.5, "in_ωB97M-V": {"set_by": "the products' parting", "ΔH_kJ_per_mol": 310, "log10_of_the_prefactor_of_exp(−ΔH/RT)_per_s": 15.6}}}, "species": [{"species": "PtF", "name": "platinum monofluoride", "formula": "FPt", "spin": "doublet", "⟨S²⟩_in_ωB97M-V": 0.751, "spins_tried": ["doublet", "quartet"], "starts_relaxed": {"by the learned potential": 14, "by DFT, until clearly higher": 2}, "in_PBE0-D3(BJ)": {"bonds_to_the_centre": [{"ligand": "F", "count": 1, "distances_Å": {"Pt–F": 1.88}, "bond_order": 0.74, "relaxed_force_constant_N_per_m": 385, "ligand's_intrinsic_charge_e": -0.55}], "centre's_charge_e": {"intrinsic": 0.55, "Bader": 0.57}, "centre's_intrinsic_spin_population": 0.97, "dipole_moment_D": 3.56, "highest_filled_level_eV": -7.53, "orbital_gap_eV": 3.17, "zero_point_energy_kJ_per_mol": 3.7, "entropy_at_298_K_J_per_mol_K": 247, "strongest_harmonic_infrared_bands_[cm⁻¹,km/mol]": [[614, 71]], "atoms_Å": "Pt 0.000 0.000 0.000; F 0.008 0.679 1.753"}}, {"species": "Pt", "name": "platinum atom", "formula": "Pt", "spin": "triplet", "⟨S²⟩_in_ωB97M-V": 2.002, "spins_tried": ["singlet", "triplet"], "electronic_energies_of_other_low_spins_over_this_one_kJ_per_mol": {"broken-symmetry singlet (a mixture of spins, with ⟨S²⟩ = 0.64 in ωB97M-V)": {"ωB97M-V": 9.6, "PBE0-D3(BJ)": 20.0, "r²SCAN-D4": 14.2, "ωB97M(2)": 17.5}}, "in_PBE0-D3(BJ)": {"centre's_intrinsic_spin_population": 2.0, "dipole_moment_D": 0.0, "highest_filled_level_eV": -6.65, "orbital_gap_eV": 2.85, "zero_point_energy_kJ_per_mol": 0.0, "entropy_at_298_K_J_per_mol_K": 191, "atoms_Å": "Pt 0.000 0.000 0.000"}}, {"species": "F", "name": "fluorine atom", "formula": "F", "smiles": "[F]", "spin": "doublet", "⟨S²⟩_in_ωB97M-V": 0.752}], "notes_on_the_results": {"doubts": ["In ωB97M-V the broken-symmetry singlet (a mixture of spins, with ⟨S²⟩ = 0.64 in ωB97M-V) of Pt is only 10 kJ/mol higher, which is too little to be sure of its spin.", "The DFT code warned of PtF in r²SCAN-D4 (unstable start), so that method's value is less sure."]}, "run_times": ["search over shapes, conformers and spins, with the learned potential OrbMol-v2 (2 atoms): 11 s on 4 vCPUs (AMD EPYC).", "PBE0-D3(BJ) relaxations and vibrations, in the DFT code, 3 runs (1 to 2 atoms): 4 to 180 s each on 4 vCPUs (AMD EPYC).", "single points in four functionals, with PBE0's charges and bond orders, in the DFT code, 4 runs (1 to 2 atoms): 3 to 161 s each on 4 vCPUs (AMD EPYC).", "PBE0 single points without and with spin–orbit coupling, in the DFT code, 3 runs (1 to 2 atoms): 3 to 35 s each on 4 vCPUs (AMD EPYC).", "CCSD(T) in a triple-zeta basis, and MP2 in a quadruple-zeta one, in the DFT code, 3 runs (1 to 2 atoms): 4 to 67 s each on 4 vCPUs (AMD EPYC).", "PBE0-D3(BJ) single points of the two unrelaxed fragments, in the DFT code (1 atoms): 18 s on 4 vCPUs (AMD EPYC)."]}